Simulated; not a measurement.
{"formula": "Sr3PtAg3", "space_group": "C2/m", "property": "electric field gradients and quadrupole couplings", "method": {"name": "r²SCAN", "program": "dft", "known_error": "These runs use's own PAW data, which differ from the ground state's."}, "notes": ["The gradients are for atoms at rest. Vzz is the tensor's principal value of largest size. A coupling is the size of eQVzz/h, for the isotope's tabulated quadrupole moment Q (Stone, IAEA, INDC(NDS)-0833, 2021). A site's number counts its element's sites in the structure's order.", "Spin–orbit coupling is left out, which can move the gradients at and beside Pt. In our tests it moved some heavy elements' by next to nothing, and Bi's in Bi₂Se₃ by over half.", "We haven't compared a gradient at Pt with measurement, so the known error doesn't cover it."], "values": {"sites": {"Sr1": {"Vzz_1e21_V_per_m2": 3.4, "asymmetry": 0.79, "isotope": "87Sr", "quadrupole_coupling_size_MHz": 25.1, "highest_NQR_line_MHz": 3.96}, "Sr2": {"Vzz_1e21_V_per_m2": -1.3, "asymmetry": 0.53, "isotope": "87Sr", "quadrupole_coupling_size_MHz": 9.61, "highest_NQR_line_MHz": 1.56}, "Sr3": {"Vzz_1e21_V_per_m2": 2.73, "asymmetry": 0.67, "isotope": "87Sr", "quadrupole_coupling_size_MHz": 20.2, "highest_NQR_line_MHz": 3.24}, "Pt": {"Vzz_1e21_V_per_m2": 17.4, "asymmetry": 0.47, "Vzz_axis": "at 90° to its shortest bond (to Ag)"}, "Ag1": {"Vzz_1e21_V_per_m2": 12.1, "asymmetry": 0.01}, "Ag2": {"Vzz_1e21_V_per_m2": -4.36, "asymmetry": 0.74}, "Ag3": {"Vzz_1e21_V_per_m2": -9.13, "asymmetry": 0.53}}}, "structure": {"cell": {"a": 11.594, "b": 4.453, "c": 16.584, "beta": 110.45}, "sites": [["Sr", "4i", 0.0814, 0, 0.4061], ["Sr", "4i", 0.1018, 0, 0.9222], ["Sr", "4i", 0.2611, 0, 0.2383], ["Pt", "4i", 0.242, 0, 0.6297], ["Ag", "4i", 0.3847, 0, 0.4428], ["Ag", "4i", 0.393, 0, 0.9227], ["Ag", "4i", 0.4542, 0, 0.7685]], "relaxed_in": "r²SCAN", "starting_structure": "a calculated one from the Alexandria database"}, "ground_state": {"method": "r²SCAN", "program": "dft", "energy_above_hull_meV_per_atom": 58, "magnetic_order": "none"}, "notes_on_the_results": {"notes": ["By Löwdin's projections in the DFT code, Pt's d orbitals hold 9.28 electrons, and dxy + dx²−y² − (dxz + dyz)/2 − dz² is −0.03, with z along the axis of Vzz. These counts move charge from anions to cations, so they compare only between sites with like neighbours, and to about 0.03 electron. A positive imbalance makes Vzz more positive, but uneven p orbitals, which aren't counted, often outweigh it.", "The gradient at Pt is what is left of large parts that cancel.", "At Sr1, Sr2, Sr3, Ag1, Ag2 and Ag3, a coarser mesh of k-points may change the gradient by up to a quarter, or by 0.04 × 10²¹ V/m² where it is small."]}, "run_times": {"this_property": ["r²SCAN single point with electric field gradients (14 atoms, 480 k-points): 32 s on 16 vCPUs (Intel Xeon).", "r²SCAN single point with electric field gradients on a coarser k-mesh as a check (14 atoms, 225 k-points): 98 s on 4 vCPUs (Intel Xeon).", "r²SCAN single point (14 atoms, 225 k-points): 15 s on 16 vCPUs (AMD EPYC).", "Together these used 19 vCPU-minutes."]}}